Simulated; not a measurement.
{"formula": "CuGe13Si17P", "space_group": "Pm", "property": "relaxed structure and formation energy", "method": {"name": "r²SCAN", "program": "dft", "known_error": "On alloys and other crystals with few anions or none in our tests, it missed measured formation enthalpies by 0.05 eV per atom and volumes by 1.5% on average. Its competing phases and elements may have used any of our builds. Put on one zero, their energies agreed within 0.13 meV per atom in nine of ten, but about one magnetic run in fifty ended in another state."}, "notes": ["A learned potential took the relaxation's first steps, and DFT finished it. No distortion of lower symmetry was looked for, except any that an order of spins or orbitals brings, so the crystal may be unstable against one.", "The hull is built from a list of measured and predicted phases of these elements, in the same method. Most of those were relaxed by a learned potential and then loosely by DFT, which in a few left the potential's cell as it was.", "In our tests the cohesive energies of 22 transition metals missed by 0.4 eV per atom on average, and a compound carries its elements' errors in proportion.", "The states at the Fermi level are averaged over about 0.1 eV.", "A label such as Ge1 counts that element's sites, in the structure's order.", "Our list of phases has no other structure of this formula, so none was compared."], "values": {"formation_energy_eV_per_atom": 0.039, "energy_above_hull_meV_per_atom": 58, "cohesive_energy_eV_per_atom": 4.24, "band_gap_eV": 0.0, "states_at_fermi_level_per_eV_per_atom": 0.09, "unenhanced_sommerfeld_coefficient_mJ_per_K2_per_mol_of_atoms": 0.21, "density_g_per_cm3": 3.76, "volume_Å3_per_atom": 20.9, "magnetic_order": "none", "dimensions_of_bonding": 3, "is_polar": true, "nearest_neighbours_Å": {"Si–P": 2.27, "Cu–P": 2.28, "Cu–Si": 2.32, "Si–Si": 2.34, "Ge–Si": 2.38}, "neighbours": {"Cu": "1 P at 2.28 Å and 3 Si (1 at 2.32 and 2 at 2.34 Å) [CuPSi₃, with angles of 97, 110, 113 and 118°]", "Ge1, Ge9 and Ge10": "2 Si at 2.38 to 2.40 Å and 2 Ge at 2.43 to 2.45 Å", "Ge2, Ge3, Ge4 and Ge12": "3 Si at 2.39 to 2.41 Å and 1 Ge at 2.45 Å", "Ge5, Ge6, Ge7 and Ge8": "1 Si at 2.39 to 2.40 Å and 3 Ge at 2.42 to 2.45 Å", "Ge11": "2 Si at 2.42 and 2.43 Å and 2 P at 2.44 Å [GeSi₂P₂ tetrahedron]", "Ge13": "4 Si (1 at 2.40, 2 at 2.41 and 1 at 2.43 Å) [tetrahedron, angles 100 to 115°]", "Si1, Si2, Si3, Si4, Si10, Si13 and Si17": "3 Si at 2.34 to 2.37 Å and 1 Ge at 2.39 to 2.43 Å", "Si5, Si12, Si15 and Si16": "1 Si at 2.34 to 2.35 Å and 3 Ge at 2.38 to 2.40 Å", "Si6": "1 Cu at 2.32 Å, 1 Si at 2.36 Å and 2 Ge at 2.41 Å", "Si7": "1 P at 2.27 Å, 2 Si at 2.37 Å and 1 Ge at 2.40 Å", "Si8 and Si14": "2 Si at 2.35 to 2.37 Å and 2 Ge at 2.39 to 2.42 Å", "Si9": "2 Cu at 2.34 Å and 2 Ge at 2.40 and 2.43 Å", "Si11": "4 Si (2 at 2.36 and 2 at 2.37 Å) [tetrahedron]", "P": "1 Si at 2.27 Å, 1 Cu at 2.28 Å and 2 Ge at 2.44 Å [PSiCuGe₂ tetrahedron, angles 106 to 114°]"}, "shortest_distances_of_other_pairs_Å": {"Cu–Ge": 3.62, "Cu–Cu": 3.89}, "lowest_mixture_of_other_formulas": [{"formula": "Si", "share_of_atoms": 0.505}, {"formula": "Ge", "share_of_atoms": 0.406}, {"formula": "CuSi2P3", "space_group": "Cc", "share_of_atoms": 0.062, "formation_energy_eV_per_atom": -0.275, "structure_is_from": "Alexandria"}, {"formula": "Cu4Si", "space_group": "P2_13", "share_of_atoms": 0.026, "formation_energy_eV_per_atom": -0.081, "structure_is_from": "our own calculations"}], "energy_above_that_mixture_meV_per_atom": 58}, "structure": {"cell": {"a": 5.504, "b": 3.889, "c": 31.248, "beta": 91}, "sites": [["Cu", "1a", 0.007, 0, 0.0023], ["Ge", "1a", -0.0211, 0, 0.2462], ["Ge", "1a", 0.7267, 0, 0.3099], ["Ge", "1a", 0.7515, 0, 0.5604], ["Ge", "1a", 0.7763, 0, 0.8127], ["Ge", "1a", 0.7245, 0, 0.1813], ["Ge", "1a", 0.9926, 0, 0.4954], ["Ge", "1a", 1.0182, 0, 0.7476], ["Ge", "1b", 0.2806, 0.5, 0.7482], ["Ge", "1b", 0.2559, 0.5, 0.4955], ["Ge", "1b", 0.4614, 0.5, 0.1827], ["Ge", "1b", 0.4711, 0.5, 0.057], ["Ge", "1b", 0.5226, 0.5, 0.6832], ["Ge", "1b", 0.5394, 0.5, 0.9373], ["Si", "1a", -0.0105, 0, 0.372], ["Si", "1a", 0.0159, 0, 0.6224], ["Si", "1a", 0.038, 0, 0.8753], ["Si", "1a", 0.7396, 0, 0.4323], ["Si", "1a", 0.7742, 0, 0.6836], ["Si", "1a", 0.7992, 0, 0.9371], ["Si", "1a", 0.9668, 0, 0.1182], ["Si", "1b", 0.2119, 0.5, 0.1188], ["Si", "1b", 0.2324, 0.5, 0.991], ["Si", "1b", 0.2583, 0.5, 0.6212], ["Si", "1b", 0.2339, 0.5, 0.3712], ["Si", "1b", 0.2297, 0.5, 0.2469], ["Si", "1b", 0.2827, 0.5, 0.8733], ["Si", "1b", 0.474, 0.5, 0.3094], ["Si", "1b", 0.4997, 0.5, 0.5598], ["Si", "1b", 0.5245, 0.5, 0.8123], ["Si", "1b", 0.4958, 0.5, 0.432], ["P", "1a", 0.7386, 0, 0.057]], "relaxed_in": "r²SCAN", "before_relaxation": {"source": "a calculated one from the Open Quantum Materials Database", "space_group": "Pm", "cell": {"a": 5.554, "b": 3.917, "c": 31.513, "beta": 90.72}, "sites": [["Cu", "1a", 0, 0, 0], ["Ge", "1a", 0, 0, 0.2472], ["Ge", "1a", 0.7425, 0, 0.3108], ["Ge", "1a", 0.7435, 0, 0.5602], ["Ge", "1a", 0.7462, 0, 0.8115], ["Ge", "1a", 0.7478, 0, 0.182], ["Ge", "1a", 0.9918, 0, 0.4954], ["Ge", "1a", 0.9925, 0, 0.7465], ["Ge", "1b", 0.2564, 0.5, 0.7472], ["Ge", "1b", 0.2566, 0.5, 0.4953], ["Ge", "1b", 0.4825, 0.5, 0.1835], ["Ge", "1b", 0.4887, 0.5, 0.0574], ["Ge", "1b", 0.5044, 0.5, 0.6823], ["Ge", "1b", 0.5173, 0.5, 0.9354], ["Si", "1a", 0.0019, 0, 0.3728], ["Si", "1a", 0.0039, 0, 0.6219], ["Si", "1a", 0.0083, 0, 0.8739], ["Si", "1a", 0.7449, 0, 0.4322], ["Si", "1a", 0.7557, 0, 0.6822], ["Si", "1a", 0.7758, 0, 0.9359], ["Si", "1a", 0.9881, 0, 0.1186], ["Si", "1b", 0.2322, 0.5, 0.1196], ["Si", "1b", 0.2335, 0.5, 0.9925], ["Si", "1b", 0.2441, 0.5, 0.6204], ["Si", "1b", 0.2448, 0.5, 0.3718], ["Si", "1b", 0.2509, 0.5, 0.248], ["Si", "1b", 0.2509, 0.5, 0.8723], ["Si", "1b", 0.4895, 0.5, 0.3105], ["Si", "1b", 0.4919, 0.5, 0.5599], ["Si", "1b", 0.4944, 0.5, 0.8117], ["Si", "1b", 0.5029, 0.5, 0.4321], ["P", "1a", 0.7556, 0, 0.058]]}}, "notes_on_the_results": {"notes": ["The formation energy is relative to fcc Cu, diamond Ge, diamond Si and black P (measured enthalpies usually start from red P or else from white P, which lies higher).", "No moments survive from a start with parallel spins."]}, "run_times": {"relaxation_and_ground_state": ["The learned potential PET-MAD, first guess at the structure, which DFT may not use (32 atoms): 18 s on 4 vCPUs (AMD EPYC).", "r²SCAN single point, 4 runs (32 atoms): from 28 s (56 k-points, light settings) to 76 s (56 k-points, spin-polarised, light settings) on 16 vCPUs (Intel Xeon), summing to 3.4 min.", "r²SCAN relaxation (32 atoms, 60 k-points, 6 steps): 91 s on 16 vCPUs (Intel Xeon).", "r²SCAN single point with band energies (32 atoms, 60 k-points, bands at 129 k-points): 76 s on 16 vCPUs (AMD EPYC).", "Together these used 1.7 vCPU-hours."]}}